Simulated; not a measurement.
{"fragment": "CH3C(CH)OH", "formula": "C3H5O", "face": "CsCl-type RuSi(110)", "about": "Part of a network of reactions for the thermal atomic layer deposition of RuSi on itself. The slab was cut from the crystal at rev-vdW-DF2's lattice (a = 2.931 Å), and is 6.3 Å thick, with its lowest 50% of atoms held and Ru and Si outermost. In rev-vdW-DF2 it had the lowest surface energy of 8 endings of 5 low-index faces that aren't polar, each in its smallest cell, at chemical potentials midway between those of the film's equilibria with its two neighbouring solids. In rev-vdW-DF2's tests of this slab with Cl, CO and an adatom, a finer k-mesh than the energies' moved an energy of adsorption by up to 0.03 eV (1.5%), a wider cell (where the site was the same) by 0.02 eV (1.1%), and more held layers by 0.04 eV (2.2%), where the percentages are of those energies' mean size. The film is taken to be this form of the crystal, though it may grow in another, or be amorphous.", "method": "Plane-wave PAW DFT. rev-vdW-DF2 made the structures and vibrations, from starts that learned potentials proposed, and r²SCAN+rVV10, optB88-vdW and RPBE are single points on those structures. optB88-vdW is close kin to rev-vdW-DF2, so their agreement shows little, and RPBE has no dispersion, so it binds large fragments too weakly. A star marks what is adsorbed. Each fragment is alone in its cell on a clean face, where a film that grows is crowded and rough. Energies are electronic, with no zero-point energy unless they say so. The slab is Ru32Si32, with its lowest 32 atoms held, in a cell of 0.97 nm² by 25 Å, with a dipole correction. Its k-mesh is 2×2 shifted for structures and 3×3 for energies, which are extrapolated from a Gaussian smearing of 0.2 eV. Each energy had a search for lower electronic states. rev-vdW-DF2's also tested for a magnet, and the other methods have spin only where it found one. Free molecules and solids were relaxed in rev-vdW-DF2 too, in cells and meshes of their own, and each method has one cutoff for them and the slab. Atoms count as bonded within 1.22 times the sum of their covalent radii plus 0.1 Å, and hollows of different stacking aren't told apart. Wavenumbers are with the slab held still, so by the reduced mass the stretch of a bond to one of its atoms is too low, by up to about half where that atom is much the lighter.", "search": "The learned potential PET-MAD relaxed 112 starts, which were made by docking it at random sites. It then tried 64 changes to the lowest. Another learned potential relaxed 144 more starts. DFT relaxed 5 of the proposed structures.", "known_errors": ["Against 9 binding energies of H, O and small molecules on Ru, Rh and Ir, derived from measurements, the mean absolute error was 0.33 eV (29% of the mean size) in rev-vdW-DF2, 0.49 (43%) in r²SCAN+rVV10, 0.33 (29%) in optB88-vdW and 0.29 (25%) in RPBE. In rev-vdW-DF2, all of them were too strong. RPBE's error is mostly that of NH₃ and two alkanes, which it binds too weakly or not at all. In rev-vdW-DF2, 7 differences between them of over 0.2 eV (0.61 on average) were 25% off, and 100% had the right sign. So rev-vdW-DF2 missed our pass mark (0.2 eV and 25%, with differences under 50% off and 85% right in sign). Trends between faces are barely tested. No measured case had a halogen, a precursor or a large ligand, or was on Mo or a compound.", "A random 75 early fragments were searched again, about three times as hard and from another seed. In rev-vdW-DF2 that found a state over 0.1 eV lower (3% of a mean formation energy) in 6 of them, by at most 0.8 eV. The larger ones among them had had about 50 to 65 starts on PET-MAD, where later ones have 112."], "formation_energy_eV": {"reaction": "3 CH4(g) + H2O(g) → CH3C(CH)OH* + 4.5 H2(g)", "rev-vdW-DF2": 3.01, "r²SCAN+rVV10": 3.27, "optB88-vdW": 3.05, "RPBE": 4.41, "range": "1.40 eV, 41% of their mean size (0.26 eV without RPBE)", "signs": "agree"}, "in_rev-vdW-DF2": {"bonded": "C to 2 Ru and 1 Si; H to 1 Ru", "bonds_to_the_slab_Å": {"C1–Si(s)": [1.86], "C1–Ru(s)": [2.24, 2.32], "H2–Ru(s)": [1.9]}, "own_bonds_Å": {"C1–H2": 1.17, "C1–C3": 1.42, "C3–C4": 1.5, "C4–H5": 1.1, "C4–H6": 1.1, "C4–H7": 1.1, "C3–O8": 1.35, "O8–H9": 0.99}, "bader_charge_e": -0.77, "bader_charges_e": {"C1": -0.91, "H2": 0.01, "C3": 0.54, "C4": 0.04, "H5": 0.02, "H6": 0.04, "H7": 0.03, "O8": -1.08, "H9": 0.54}, "work_function_eV": {"clean": 5.14, "with_it": 4.63}, "d_band_centre_of_the_bonded_atoms_when_clean_eV": -1.33, "largest_move_of_a_slab_atom_Å": 0.28, "wavenumbers_cm-1": "60 78 140 192 207 295 345 466 506 594 626 760 874 994 999 1154 1257 1352 1368 1397 1414 1454 2230 2934 3008 3047 3338", "poses_and_their_eV_above_it_on_the_structures_mesh": [["C to 2 Ru and 1 Si; H to 1 Ru", 0.0], ["C to 2 Ru and 1 Si; H to 1 Ru; C to 1 Ru", 0.04], ["C to 1 Ru and 1 Si; C to 1 Ru; O to 1 Ru", 0.15], ["C to 1 Ru; O to 1 Ru", 0.17]], "structure_Å": "C1 0.00 0.00 1.30; H2 -0.17 -1.11 1.62; C3 0.79 0.60 2.31; C4 1.65 -0.18 3.26; H5 1.86 -1.19 2.87; H6 2.61 0.34 3.43; H7 1.14 -0.25 4.23; O8 0.55 1.84 2.80; H9 -0.13 2.30 2.23; Si(s) -1.14 0.78 0.06; Ru(s) 0.07 -1.83 -0.12; Ru(s) 1.69 0.53 -0.07"}, "run_times": ["a search for a fragment's poses with the learned potential PET-MAD (73 atoms): 429 s on 16 vCPUs (Intel Xeon).", "relaxations with a learned potential, and not DFT (73 atoms): 25 s on one shared H100.", "rev-vdW-DF2 relaxation of a slab, 6 runs (64 to 73 atoms): 22 to 140 s each on 16 vCPUs (AMD EPYC).", "rev-vdW-DF2 single point on a slab, with a search for lower electronic states, 4 runs (64 to 73 atoms): 13 to 541 s each on 16 vCPUs (AMD EPYC, Intel Xeon).", "r²SCAN+rVV10 single point on a slab, with a search for lower electronic states, 2 runs (64 to 73 atoms): 79 to 102 s each on 16 vCPUs (AMD EPYC).", "optB88-vdW single point on a slab, with a search for lower electronic states, 2 runs (64 to 73 atoms): 22 to 31 s each on 16 vCPUs (AMD EPYC).", "RPBE single point on a slab, with a search for lower electronic states, 2 runs (64 to 73 atoms): 19 to 32 s each on 16 vCPUs (AMD EPYC).", "rev-vdW-DF2 force constants of an adsorbate by finite differences in the DFT code, 2 runs (73 atoms): 184 to 299 s each on 16 vCPUs (AMD EPYC)."]}